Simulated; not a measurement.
{"material": "amorphous SiO₂/largely crystalline HfO₂ with an oxide layer of 50% Al and 50% Ca", "family": "dipole layers between amorphous silica and largely crystalline hafnia", "design": {"dopant": "Ca", "codopant": "Al", "share": 50}, "added_cations_1e14_per_cm2": {"Al": 3.63, "Ca": 3.63}, "method": "Learned potentials made this structure. NEP89 quenched the two films, and PET-MAD relaxed them, and then, with every mass set to 25 u, melted the middle of the stack at 5000 K, held it at 3200 K for 4.5 ps, cooled it to 1400 K in 9 ps and then to 100 K, and relaxed it. r²SCAN at 500 eV (PAW, Γ point, dipole correction) then relaxed it for up to 12 steps, towards 0.12 eV/Å. Atoms tagged 0 stayed where the potentials put them, and those tagged 2 moved as one body. The undoped stacks' and crystalline oxides' values were calculated beforehand in the DFT code, with the same PAW files. A threshold shift is the vacuum step of a blank, which is the same stack with a layer of HfO₂, less this stack's.", "check_against_measurements": "This method missed its check: for six elements, differences between mean shifts were 0.32 V off, where 0.25 was allowed and predicting no change gives 0.44. That supports a large change's direction, and not its size. The other quantities are unchecked. Measured with Al alone, in other stacks: +40 mV for each 10¹⁴/cm² (Suarez-Segovia et al., IEEE Electron Device Letters), and +0.12 V for 0.56 nm of its oxide (Zheng et al., IEEE Transactions on Electron Devices, 2022). No measured shift was compared for Ca.", "limits": "There is no silicon channel, gate metal or fixed charge, and the layer was put at the interface by hand. The potentials have no explicit long-range electrostatics. PET-MAD's energies favour large dipoles more than r²SCAN's do, so it probably exaggerates differences between layers. The slab's free faces can set its gap. The melt's height is fixed by an assumed volume for each oxide, which the added thickness mostly repeats.", "note": "This is one small glass. Its step scatters from glass to glass by 0.6 to 1.2 V, depending on the layer, so only the mean of many is a prediction. A state's shares are as the DFT code divides it among the atoms, and another division would give other shares.", "zero_of_the_shifts": "The blank only adds HfO₂ to HfO₂, which should shift nothing, yet its vacuum step lies 0.26 ± 0.05 V from that of the stack with no layer, for an unknown cause. So the zero of these shifts is unsure by about that much, and those from the blank were mostly more negative than the measured ones.", "threshold_shift_of_all_cells_V": {"mean": -0.407, "standard_error": 0.08, "cells": 128, "mean_from_the_stack_with_no_layer": -0.143}, "r2SCAN": {"vacuum_step_hafnia_less_silica_eV": -0.806, "slab_gap_eV": 4.011, "highest_filled_state_shares": {"O": 0.95, "Si": 0.03, "Hf": 0.0, "Ca": 0.02, "Al": 0.0}, "lowest_empty_state_shares": {"O": 0.4, "Si": 0.0, "Hf": 0.6, "Ca": 0.0, "Al": 0.0}, "threshold_shift_V": -0.162, "largest_force_left_eV_per_angstrom": 0.054, "dopants": {"Al": {"effective_coordination_number": 3.94, "oxygen_bond_angstrom": 1.762, "share_of_its_oxygens_on_Si": 0.5, "share_of_its_oxygens_on_Hf": 0.5}, "Ca": {"effective_coordination_number": 4.58, "oxygen_bond_angstrom": 2.325, "share_of_its_oxygens_on_Si": 0.42, "share_of_its_oxygens_on_Hf": 0.53}}, "Si_O_Si_bridges": 43, "oxygens_on_one_Si": 10, "O_O_bonds": 0}, "structure_from_the_learned_potentials": {"cell_angstrom": [10.5, 10.5, 29.0], "elements": "O O O Si O O Si O O Si Si Si O O Si Si O Si O Si O Si Si Si O O Si O Si O O O Si Si O O Si O O Si O O Si O O O O O O O O O O Si O Si Si O O Si O O O O O O O O Si O O O O Hf Hf O O O O O O O O Hf Hf O O Hf O O O Hf O O O O Hf Hf O O O O Hf O Hf O O O Hf O Hf Hf O O O O O Hf Hf Hf O O O Hf Hf O O Hf O Hf O O O Hf O Hf O O O O Hf O Hf O O O O O Ca O Al Al Al O O Ca O Ca Ca O Al O", "tags": "011011110011110001000010000011011101011110111101000011001110011110001010212112212221211212111111112222111222212212111221122122111222221121122211111111111111111111", "positions_angstrom": [[9.99, 1.163, 5.676], [6.916, 0.349, 11.497], [0.197, 7.443, 17.823], [6.334, 0.602, 7.466], [0.09, 8.513, 9.588], [6.965, 5.016, 13.235], [6.528, 3.882, 12.218], [4.217, 9.1, 12.671], [8.33, 4.993, 8.168], [7.31, 4.896, 9.433], [10.492, 1.502, 9.487], [3.689, 7.627, 9.621], [8.211, 8.885, 10.342], [0.416, 2.804, 10.396], [10.016, 8.405, 8.057], [2.273, 7.023, 7.286], [2.165, 5.665, 6.388], [7.73, 7.469, 10.963], [5.89, 4.426, 8.752], [10.462, 2.546, 6.465], [2.137, 4.033, 8.457], [7.879, 7.685, 6.243], [3.343, 4.059, 12.475], [8.198, 4.75, 6.552], [9.816, 9.944, 7.556], [5.176, 10.099, 6.914], [4.969, 8.501, 7.136], [7.59, 0.715, 6.447], [6.67, 0.931, 13.018], [7.111, 6.435, 9.886], [8.616, 7.689, 7.68], [7.175, 2.507, 12.804], [10.499, 6.114, 11.705], [0.929, 8.593, 13.076], [2.608, 6.528, 8.811], [7.45, 4.006, 10.805], [9.007, 10.452, 6.231], [2.803, 3.047, 13.69], [2.641, 3.829, 11.039], [7.792, 10.438, 10.227], [5.06, 0.958, 13.286], [3.49, 7.952, 6.691], [5.014, 7.722, 12.38], [6.578, 7.884, 11.998], [9.085, 0.964, 10.115], [4.529, 2.206, 16.227], [8.546, 9.016, 5.479], [8.978, 6.623, 11.566], [6.987, 0.029, 8.831], [0.841, 7.789, 7.335], [8.214, 6.169, 5.709], [1.482, 3.083, 6.104], [4.272, 7.077, 11.036], [4.019, 10.297, 13.745], [6.249, 7.796, 6.398], [5.566, 3.624, 7.353], [1.467, 4.041, 9.965], [4.922, 3.819, 12.115], [1.14, 0.397, 9.572], [2.477, 4.132, 6.872], [10.492, 2.224, 8.048], [7.456, 0.311, 14.215], [1.88, 7.774, 14.204], [2.739, 8.909, 9.837], [0.178, 5.212, 13.076], [5.664, 2.043, 7.666], [4.088, 3.887, 6.725], [4.992, 8.235, 8.725], [1.278, 9.433, 10.276], [6.736, 4.058, 6.305], [0.492, 5.296, 10.371], [9.41, 3.754, 6.122], [3.63, 0.422, 21.507], [9.121, 0.453, 19.362], [2.218, 5.678, 21.992], [5.358, 7.581, 17.72], [2.512, 9.198, 19.84], [8.839, 2.18, 23.472], [8.841, 9.176, 23.473], [2.513, 5.698, 19.749], [1.103, 0.429, 21.707], [6.354, 3.93, 21.707], [0.781, 9.179, 23.519], [6.782, 5.9, 17.834], [10.135, 0.428, 23.099], [1.747, 2.198, 15.957], [4.97, 2.231, 19.361], [2.219, 9.178, 21.992], [1.837, 5.437, 15.758], [8.84, 5.68, 23.474], [0.174, 3.911, 17.779], [9.076, 3.892, 19.328], [7.811, 2.128, 19.844], [7.932, 0.174, 17.751], [7.792, 5.759, 19.837], [4.296, 9.782, 15.296], [3.989, 7.364, 19.306], [3.276, 3.72, 15.752], [8.882, 7.423, 21.515], [3.589, 9.176, 23.465], [8.883, 0.424, 21.516], [0.78, 2.179, 23.52], [1.253, 9.146, 18.261], [5.047, 5.459, 19.05], [1.255, 5.656, 17.993], [6.355, 0.431, 21.707], [3.629, 3.926, 21.509], [1.101, 3.928, 21.704], [4.882, 7.428, 23.094], [10.314, 5.627, 19.518], [7.47, 9.179, 22.0], [2.217, 2.179, 21.992], [7.761, 9.223, 19.937], [6.028, 2.179, 23.52], [2.687, 7.533, 17.776], [7.711, 4.06, 17.864], [0.192, 0.329, 17.678], [4.882, 0.427, 23.092], [10.135, 3.928, 23.098], [1.232, 2.142, 17.993], [2.774, 3.925, 17.772], [1.104, 7.428, 21.706], [6.356, 7.43, 21.709], [3.877, 3.87, 19.468], [4.882, 3.928, 23.093], [6.029, 5.678, 23.521], [5.297, 0.15, 17.756], [6.6, 9.161, 18.307], [5.055, 9.132, 19.734], [7.469, 2.18, 21.999], [3.587, 2.176, 23.462], [3.589, 5.68, 23.464], [0.782, 5.677, 23.519], [10.134, 7.428, 23.098], [10.454, 1.768, 13.845], [9.256, 7.372, 19.446], [3.631, 7.424, 21.507], [2.442, 2.115, 19.756], [10.118, 9.007, 13.827], [8.88, 3.927, 21.516], [7.47, 5.679, 22.001], [6.029, 9.181, 23.52], [3.985, 0.408, 19.44], [10.302, 9.193, 19.659], [7.03, 6.071, 15.931], [2.956, 5.461, 13.112], [10.264, 2.139, 19.444], [0.971, 7.342, 11.957], [9.39, 0.088, 15.071], [5.083, 6.994, 13.818], [4.11, 0.54, 16.51], [1.572, 5.988, 14.054], [6.073, 5.716, 14.565], [2.773, 0.295, 17.725], [7.938, 7.589, 17.952], [6.584, 2.096, 17.743], [1.237, 9.7, 11.868], [9.541, 3.117, 12.518], [3.759, 7.43, 15.675], [4.708, 4.986, 15.447], [1.617, 1.754, 14.232], [2.515, 0.327, 13.857]]}, "structure_after_r2SCAN": {"cell_angstrom": [10.5, 10.5, 29.0], "elements": "O O O Si O O Si O O Si Si Si O O Si Si O Si O Si O Si Si Si O O Si O Si O O O Si Si O O Si O O Si O O Si O O O O O O O O O O Si O Si Si O O Si O O O O O O O O Si O O O O Hf Hf O O O O O O O O Hf Hf O O Hf O O O Hf O O O O Hf Hf O O O O Hf O Hf O O O Hf O Hf Hf O O O O O Hf Hf Hf O O O Hf Hf O O Hf O Hf O O O Hf O Hf O O O O Hf O Hf O O O O O Ca O Al Al Al O O Ca O Ca Ca O Al O", "tags": "011011110011110001000010000011011101011110111101000011001110011110001010212112212221211212111111112222111222212212111221122122111222221121122211111111111111111111", "positions_angstrom": [[9.99, 1.163, 5.676], [7.116, 0.274, 11.514], [0.634, 7.449, 17.496], [6.334, 0.602, 7.466], [0.143, 8.518, 9.566], [7.189, 4.995, 13.02], [6.666, 3.825, 12.096], [4.289, 9.057, 12.464], [8.33, 4.993, 8.168], [7.31, 4.896, 9.433], [10.557, 1.503, 9.478], [3.705, 7.603, 9.601], [8.3, 8.856, 10.192], [0.475, 2.793, 10.408], [10.016, 8.405, 8.057], [2.273, 7.023, 7.286], [2.165, 5.665, 6.388], [7.827, 7.485, 10.9], [5.89, 4.426, 8.752], [10.462, 2.546, 6.465], [2.137, 4.033, 8.457], [7.879, 7.685, 6.243], [3.5, 4.059, 12.308], [8.198, 4.75, 6.552], [9.816, 9.944, 7.556], [5.176, 10.099, 6.914], [4.969, 8.501, 7.136], [7.59, 0.715, 6.447], [6.808, 0.909, 12.986], [7.132, 6.41, 9.92], [8.616, 7.689, 7.68], [7.29, 2.483, 12.759], [10.588, 6.147, 11.669], [1.046, 8.611, 13.036], [2.608, 6.528, 8.811], [7.564, 3.904, 10.691], [9.007, 10.452, 6.231], [2.992, 3.01, 13.473], [2.747, 3.844, 10.915], [7.88, 10.413, 10.167], [5.182, 0.922, 13.094], [3.49, 7.952, 6.691], [5.13, 7.7, 12.23], [6.68, 7.987, 11.887], [9.159, 0.93, 10.05], [4.886, 2.202, 15.861], [8.546, 9.016, 5.479], [9.077, 6.672, 11.529], [6.987, 0.029, 8.831], [0.841, 7.789, 7.335], [8.214, 6.169, 5.709], [1.482, 3.083, 6.104], [4.366, 6.991, 10.95], [4.133, 10.262, 13.524], [6.249, 7.796, 6.398], [5.566, 3.624, 7.353], [1.492, 4.037, 9.947], [5.072, 3.815, 11.951], [1.218, 0.407, 9.52], [2.477, 4.132, 6.872], [10.492, 2.224, 8.048], [7.541, 0.373, 14.262], [2.098, 7.803, 14.066], [2.783, 8.894, 9.86], [0.325, 5.25, 13.033], [5.664, 2.043, 7.666], [4.088, 3.887, 6.725], [4.992, 8.235, 8.725], [1.319, 9.446, 10.239], [6.736, 4.058, 6.305], [0.53, 5.294, 10.347], [9.41, 3.754, 6.122], [4.137, 0.413, 21.14], [9.577, 0.45, 19.0], [2.725, 5.67, 21.625], [5.787, 7.576, 17.353], [3.006, 9.2, 19.483], [9.345, 2.171, 23.104], [9.347, 9.167, 23.105], [3.002, 5.685, 19.423], [1.61, 0.42, 21.339], [6.861, 3.921, 21.34], [1.288, 9.171, 23.151], [7.227, 5.886, 17.474], [10.641, 0.419, 22.732], [2.084, 2.225, 15.726], [5.454, 2.231, 18.946], [2.726, 9.17, 21.625], [2.17, 5.45, 15.56], [9.346, 5.671, 23.107], [0.586, 3.903, 17.493], [9.52, 3.887, 18.966], [8.274, 2.105, 19.451], [8.4, 0.15, 17.343], [8.258, 5.747, 19.459], [4.501, 9.731, 15.035], [4.458, 7.364, 18.966], [3.619, 3.713, 15.468], [9.389, 7.414, 21.147], [4.096, 9.168, 23.098], [9.389, 0.415, 21.148], [1.287, 2.171, 23.152], [1.692, 9.153, 17.941], [5.512, 5.457, 18.697], [1.687, 5.655, 17.714], [6.862, 0.422, 21.339], [4.136, 3.917, 21.141], [1.608, 3.92, 21.337], [5.389, 7.42, 22.726], [10.766, 5.638, 19.209], [7.977, 9.171, 21.632], [2.724, 2.171, 21.624], [8.241, 9.228, 19.551], [6.535, 2.17, 23.153], [3.103, 7.512, 17.497], [8.148, 4.045, 17.493], [0.615, 0.34, 17.375], [5.388, 0.419, 22.725], [10.641, 3.919, 22.731], [1.676, 2.147, 17.743], [3.182, 3.904, 17.477], [1.61, 7.419, 21.338], [6.862, 7.421, 21.341], [4.368, 3.863, 19.118], [5.389, 3.92, 22.726], [6.536, 5.669, 23.154], [5.74, 0.136, 17.368], [7.051, 9.147, 17.928], [5.55, 9.132, 19.376], [7.976, 2.171, 21.631], [4.094, 2.168, 23.095], [4.096, 5.671, 23.096], [1.289, 5.669, 23.151], [10.641, 7.419, 22.73], [10.607, 1.775, 13.783], [9.708, 7.382, 19.079], [4.138, 7.416, 21.14], [2.947, 2.113, 19.444], [10.276, 8.959, 13.885], [9.386, 3.918, 21.148], [7.976, 5.671, 21.633], [6.535, 9.172, 23.152], [4.473, 0.409, 19.091], [10.78, 9.193, 19.337], [7.51, 6.085, 15.576], [3.148, 5.45, 12.987], [10.733, 2.13, 19.174], [1.086, 7.356, 11.904], [9.544, 0.088, 15.081], [5.293, 6.952, 13.638], [4.503, 0.541, 16.193], [1.777, 6.023, 13.912], [6.376, 5.745, 14.365], [3.2, 0.332, 17.428], [8.376, 7.576, 17.592], [7.033, 2.079, 17.292], [1.217, 9.732, 11.821], [9.626, 3.216, 12.616], [4.043, 7.416, 15.453], [5.079, 5.002, 15.319], [1.793, 1.75, 14.058], [2.642, 0.301, 13.666]]}, "run_times": ["melt and quench of 2 cells with the learned potential PET-MAD, 64 runs (162 atoms): 1,917 to 4,628 s each on 4 vCPUs (AMD EPYC, Intel Xeon).", "r²SCAN relaxation, 128 runs (162 atoms): 103 to 1,247 s each on 16 vCPUs (AMD EPYC, Intel Xeon).", "HSE06 single point, 4 runs (162 atoms): 404 to 486 s each on 16 vCPUs (AMD EPYC)."]}